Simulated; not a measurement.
{"formula": "C6H5O3PSn", "space_group": "Cc", "property": "large polarons", "method": {"name": "r²SCAN+rVV10, by Fröhlich's model and Feynman's solution of it, from the band masses, the Born charges and the vibrations at Γ, with the response to a field in r²SCAN", "program": "dft", "known_error": "In our tests on six simple semiconductors and halides, the electrons' coupling lay within 20% of the value that follows from measurements in five (listed by Devreese, arXiv:cond-mat/0004497) and was half of it in CuCl (whose measured phonon we took from memory), and holes, edges of d or f bands and compounds of Pb, Bi or Po weren't tested."}, "notes": ["Spin–orbit coupling is left out. Where an edge is made of the levels of Sn, other than s levels, it can change that carrier's mass severalfold, and the other values change with the mass.", "Masses are in electron masses, at the polar phonons' energy from each band edge, and α is the Fröhlich coupling. The model leaves out short-range forces, which can trap a carrier whatever its α.", "Here k is in the reciprocal vectors of the cell that is given.", "The remaining notes are on the crystal's structure and ground state.", "The gap in r²SCAN+rVV10 is typically 20 to 30% too narrow, by our tests."], "caution": "The crystal's structure or ground state is in some doubt; see the notes after the results.", "values": {"electron_frohlich_coupling": 3.6, "electron_polaron_binding_meV": 159, "electron_polaron_mass_m_e": 6.5, "hole_frohlich_coupling": null, "hole_polaron_binding_meV": null, "hole_polaron_mass_m_e": null, "mean_longitudinal_polar_phonon_meV": 42}, "structure": {"cell": {"a": 4.873, "b": 23.131, "c": 6.821, "beta": 107.19}, "sites": [["Sn", "4a", 0, 0.0594, 0], ["H", "4a", -0.1525, 0.2487, 0.6152], ["H", "4a", 0.1969, 0.4138, 0.8509], ["H", "4a", 0.163, 0.3329, 0.6089], ["H", "4a", 0.1314, 0.1757, 0.6238], ["H", "4a", 0.0923, 0.2568, 0.3762], ["C", "4a", -0.1275, 0.2833, 0.7262], ["C", "4a", 0.065, 0.3763, 0.8572], ["C", "4a", 0.0456, 0.3307, 0.721], ["C", "4a", 0.2475, 0.1745, 0.5107], ["C", "4a", 0.2268, 0.2196, 0.3731], ["C", "4a", 0.4119, 0.1257, 0.5011], ["P", "4a", 0.3857, 0.0628, 0.6486], ["O", "4a", 0.1711, 0.0235, 0.497], ["O", "4a", 0.1808, 0.4669, 0.2241], ["O", "4a", 0.2795, 0.084, 0.8256]], "relaxed_in": "r²SCAN+rVV10", "starting_structure": "a measured one from the Crystallography Open Database"}, "ground_state": {"method": "r²SCAN+rVV10", "program": "dft", "energy_above_hull_meV_per_atom": 118, "magnetic_order": "none"}, "notes_on_the_results": {"notes": ["ε∞ is 3.13 and ε₀ is 4.80, and 1/ε∞ − 1/ε₀, as a mean over directions, is 0.111. The longitudinal polar modes that screen most lie between 11 and 134 meV. One mean stands for them only roughly.", "Electrons, at a point near k = (0, 0, 0.44): the conductivity mass is 2.4, and α uses ⟨√m⟩² = 2.8, over 2 bands. Summed over the polar modes, α is 3.60, and with a mean phonon of 42 meV the length √(ħ/2mω) is 5.7 Å. The polaron is bound by 159 meV, and its mass is 6.5. With the band's anisotropy, the coupling adds to the polaron's mass, to first order, as α = 4.38 would in a round band. The bands' mixing, which is left out, would make the polaron heavier. By direction and band, the masses run from about 0.95 to 20 or more, so one mass stands for them only roughly. So heavy a carrier, with so short a length, may really be a small polaron, which this model doesn't describe. The band is no ellipsoid, and by a rough estimate its warping could change the polaron's mass by a tenth to a fifth. Another valley at a point near k = (0.39, 0, 0.21), 0.06 eV further from the gap, is left out.", "Holes, at a point near k = (0.07, 0.22, 0.33): the conductivity mass is 6.5, and α uses ⟨√m⟩² = 7.7. Summed over the polar modes, α is 5.92, and with a mean phonon of 41 meV the length √(ħ/2mω) is 3.5 Å. The polaron is bound by 274 meV, and its mass is 92. With the band's anisotropy, the coupling adds to the polaron's mass, to first order, as α = 8.30 would in a round band. By direction and band, the masses run from about 2.7 to 140 or more, so one mass stands for them only roughly. The polaron's binding and mass are unsure, since so strongly coupled a carrier may well trap itself and hop, which a large polaron's model doesn't describe. None of these numbers for the holes counts as a value, since in some directions their band turns back short of the energy at which its mass is fitted, so that the fitted masses jump from one direction to the next.", "Each band within 0.12 eV of an edge is calculated out to 0.4 Å⁻¹ from it, and interpolated smoothly between the calculated directions. The conductivity mass is from the carriers' mean squared speed in those bands, by Boltzmann's weights. Their kT is set to two fifths of the phonons' energy, so that a parabolic band's current would be carried at that energy.", "For the coupling and the range of masses, a band is taken as a parabola in each direction, which understates α and the polaron's mass where it flattens further out. Where it doesn't reach the phonons' energy, the parabola is fitted where it comes nearest to that, and is rough. In the coupling, a split-off band counts by its Boltzmann factor at 300 K, or is left out if it's over 0.04 eV away and flat in some direction. A polaron's mass is the conductivity mass times the factor that Feynman's whole solution gives for the ellipsoid that best fits its band.", "The remaining notes are on the crystal's structure and ground state.", "The crystal's relaxation moved far from the starting structure.", "Its volume ends 7% smaller and its cell's b ends 6% shorter than in the measured structure from which it began. The calculation leaves out thermal and zero-point expansion."]}, "run_times": {"this_property": ["r²SCAN+rVV10 finite-difference Γ-point phonons with their ground state (32 atoms, 30 k-points): 8.9 min on 16 vCPUs (Intel Xeon).", "r²SCAN DFPT permittivity and Born charges with their ground state (32 atoms, 30 k-points, further k-points of its own for the field's response): 26 s on 16 vCPUs (Intel Xeon).", "r²SCAN+rVV10 single point with band energies, 7 runs (32 atoms, 30 k-points): from 4 s (bands at 1 k-point) to 89 s (bands at 393 k-points) on 16 vCPUs, summing to 3.5 min.", "r²SCAN+rVV10 single point with band energies (32 atoms, 30 k-points, bands at 197 k-points): 91 s on 16 vCPUs (Intel Xeon).", "Together these used 3.8 vCPU-hours."]}}